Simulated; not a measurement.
{"formula": "TaO(PO4)", "space_group": "Pnma", "property": "point defect", "of": {"defect": "O vacancy", "site": ["O", "4a", 0, 0, 0]}, "method": {"name": "HSE06 supercell at one k-point, with the atoms held where r²SCAN left them after a search in PBEsol, and corrected for its size", "program": "VASP 6.6.1, with our DFT code for the band gap and the permittivities, and pydefect 0.10.1 for the correction", "known_error": "Seven anion vacancies' levels were 0.5 eV from measured ones on average."}, "notes": ["In such a compound of Ta, HSE06's gap may be too wide as well as too narrow, and the levels' depths err with it.", "The remaining notes are on the crystal's structure and ground state.", "In a wide-gap oxide of Ti, V, Nb, Ta, Mo or W, the gap in r²SCAN is typically 0 to 15% below the measured edge of absorption, by our tests."], "caution": "Some of these results are doubtful; see the notes after them.", "structure": {"cell": {"a": 11.329, "b": 5.366, "c": 6.721}, "sites": [["Ta", "4c", 0.0625, 0.25, 0.1684], ["P", "4c", 0.346, 0.25, 0.9724], ["O", "4a", 0, 0, 0], ["O", "4c", 0.215, 0.25, 0.0295], ["O", "4c", 0.4186, 0.25, 0.1647], ["O", "8d", 0.1278, 0.5155, 0.3533]], "relaxed_in": "r²SCAN", "starting_structure": "a calculated one from the Materials Project"}, "values": {"host_band_gap_eV": 4.56, "stable_charges": [2, 0], "further_charges_may_be_stable": true, "transition_levels": [{"charges": "+2/0", "above_valence_band_eV": 3.9, "below_conduction_band_eV": 0.66}]}, "ground_state": {"method": "r²SCAN", "program": "our DFT code", "energy_above_hull_meV_per_atom": 0, "magnetic_order": "none"}, "notes_on_the_results": {"notes": ["By its imaginary polar vibration the perfect crystal would distort at 0 K, and these numbers are for the undistorted form.", "Charges from +2 to 0 were calculated, in a supercell of 112 atoms whose images lie 12.7 Å apart. There, at one mean-value k-point, away from Γ, VASP relaxed eight defect structures with PBEsol, and then, with r²SCAN, the best at each charge that the defect held. A relaxation stops, often at its first step in the second functional, once it is predicted to gain under 4 meV more in the first or 8 meV in the second, and that gain is counted. One that runs out of steps may have up to 50 meV left. The size correction (after Kumagai and Oba) uses a static permittivity taken as 11 to 22 by axis. In our DFT code's perturbation theory with r²SCAN a polar vibration is imaginary, at 27i cm⁻¹, so the crystal has no static permittivity of its own, and that vibration is taken as real and very soft. Of three sites it is on the one that is lowest at a charge of +2, by 1.25 and 1.46 eV in PBEsol. Its other charges were started only there, and on another site its levels may differ. Of the eight sites that O has, only three were calculated.", "VASP then ran HSE06 on four of the defect's structures and on the perfect cell, with the atoms held. Those are the states that were stable in r²SCAN or might become so, and the hybrid hasn't tested any other charge. The valence-band top is the perfect cell's highest level, moved by r²SCAN's step from its k-point to the true top, and the gap of 4.6 eV is HSE06's by our DFT code. These values leave out spin–orbit coupling, which narrows the ground state's gap by 0.06 eV.", "As the Fermi level rises through the gap, the defect's charge goes from +2 to 0. (+2/0) lies 3.90 eV above the valence-band top and 0.66 eV below the conduction-band bottom. It takes more than one electron at once, but there the charge +1 lies 0.02 eV higher, so near that a negative U isn't shown. No negative state was found to be stable in the gap.", "Counting from the valence-band top, the study from r²SCAN's energies, in the same gap, has (+2/+1) at 3.54 eV; (+1/0) unsettled at 4.07 eV. That study's energy at a charge of +1 isn't plain r²SCAN's, whose self-interaction tends to spread a carrier. The trapped electron's energy is taken from its orbital, as calculated in the same structure without that carrier.", "At a charge of +2, its 2 nearest Ta (at first 1.89 Å away) move about 0.35 Å outwards. At a charge of 0, its 2 nearest Ta (at first 1.89 Å away) move about 0.25 Å inwards.", "With self-interaction taken out, the study in r²SCAN traps an electron 1.02 eV from the conduction-band bottom, at a charge of +1. Methods can differ by half an eV or more on such a carrier, even on one structure.", "No run was made at a negative charge, since the search stops where PBEsol shows no level of the defect's own for more electrons, so such a state isn't ruled out.", "The remaining notes are on the crystal's structure and ground state.", "The crystal's relaxation began in space group P2_1/m with 28 atoms in the primitive cell, and ended within 0.03 Å of the higher symmetry of space group Pnma."]}, "run_times": {"this_property": ["Our DFT code, r²SCAN single point (28 atoms, 24 k-points): 14 s on 4 vCPUs (AMD EPYC).", "Our DFT code, r²SCAN single point (28 atoms, 96 k-points): 12 s on 16 vCPUs (AMD EPYC).", "Our DFT code, HSE06 single point with band energies (28 atoms, 18 k-points, bands at 3 k-points): 1.9 min on 16 vCPUs (AMD EPYC).", "Our DFT code, r²SCAN single point with band energies (28 atoms, 64 k-points, bands at 4 k-points): 12 s on 16 vCPUs (AMD EPYC).", "Our DFT code, r²SCAN DFPT Γ-point phonons, permittivity and Born charges with their ground state (28 atoms, 24 k-points, 192-point k-mesh for the field's response in a reduced basis): 13 min on 16 vCPUs (AMD EPYC).", "pydefect, finite-size charge corrections, 14 runs: 2 to 4 s each on 4 vCPUs, summing to 33 s.", "Its runs, timed or not, include those on the perfect crystal, and the semilocal search for the defect's structures."]}}